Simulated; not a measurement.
{"formula": "LaInS3", "space_group": "Pnma", "property": "electric field gradients and quadrupole couplings", "method": {"name": "r²SCAN", "program": "dft", "known_error": "In our tests on 74 crystals, 83 quadrupole couplings of various elements lay typically 10% from the measured ones, and within 25% four times in five, though small ones can be far off."}, "notes": ["The gradients are for atoms at rest. Vzz is the tensor's principal value of largest size. A coupling is the size of eQVzz/h, for the isotope's tabulated quadrupole moment Q (Stone, IAEA, INDC(NDS)-0833, 2021). A site's number counts its element's sites in the structure's order.", "Spin–orbit coupling is left out, which can move the gradients at and beside In. In our tests it moved some heavy elements' by next to nothing, and Bi's in Bi₂Se₃ by over half.", "The remaining notes are on the crystal's structure and ground state.", "The gap in r²SCAN is typically 20 to 30% too narrow, by our tests."], "caution": "Some of these results are doubtful; see the notes after them.", "structure": {"cell": {"a": 8.061, "b": 4.034, "c": 13.656}, "sites": [["La", "4c", 0.0942, 0.25, 0.1692], ["In", "4c", 0.3387, 0.25, 0.9414], ["S", "4c", 0.1824, 0.25, 0.783], ["S", "4c", 0.3491, 0.25, 0.5118], ["S", "4c", 0.4756, 0.25, 0.1151]], "relaxed_in": "r²SCAN", "starting_structure": "a calculated one from the Open Quantum Materials Database"}, "values": {"sites": {"La": {"Vzz_1e21_V_per_m2": -1.21, "asymmetry": 0.0, "isotope": "139La", "quadrupole_coupling_size_MHz": 6.02, "highest_NQR_line_MHz": 1.29}, "In": {"Vzz_1e21_V_per_m2": -5.7, "asymmetry": 0.82, "Vzz_axis": "towards a neighbouring S", "isotope": "115In", "quadrupole_coupling_size_MHz": 106, "highest_NQR_line_MHz": 16.7}, "S1": {"Vzz_1e21_V_per_m2": -3.42, "asymmetry": 0.97, "isotope": "33S", "quadrupole_coupling_size_MHz": 5.75, "highest_NQR_line_MHz": 3.29}, "S2": {"Vzz_1e21_V_per_m2": -5.39, "asymmetry": 0.89, "isotope": "33S", "quadrupole_coupling_size_MHz": 9.05, "highest_NQR_line_MHz": 5.08}, "S3": {"Vzz_1e21_V_per_m2": -2.87, "asymmetry": 0.69, "isotope": "33S", "quadrupole_coupling_size_MHz": 4.81, "highest_NQR_line_MHz": 2.59}}}, "ground_state": {"method": "r²SCAN", "program": "dft", "energy_above_hull_meV_per_atom": 20, "magnetic_order": "none"}, "notes_on_the_results": {"notes": ["By Löwdin's projections, In's p orbital along the axis of Vzz holds 0.54 electrons, and the two across it 0.52 each on average. These counts move charge from anions to cations, so they compare only between sites with like neighbours, and to about 0.03 electron. In our tests an imbalance of under 0.2 electron followed the gradient poorly.", "Where the asymmetry is near 1, Vzz's sign and axis say little."]}, "run_times": {"this_property": ["r²SCAN single point with electric field gradients (20 atoms, 84 k-points): 26 s on 4 vCPUs (AMD EPYC).", "r²SCAN single point (20 atoms, 84 k-points): 71 s on 4 vCPUs (Intel Xeon).", "Together these used 6.5 vCPU-minutes."]}}